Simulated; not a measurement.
{"formula": "K4RuO4", "space_group": "I4/m", "property": "refractive index and optical absorption", "method": {"name": "r²SCAN by independent particles, moved to HSE06's gap, without excitons, local fields, phonons or spin–orbit coupling", "program": "dft", "known_error": "We have no test on magnets, and in our tests on 54 other crystals with direct gaps over 1.2 eV, it missed the refractive index measured below the gap by 3% on average."}, "notes": ["The onsets share the error of HSE06's gap. In our one test on a magnet of a 4d or 5d metal HSE06's gap was about 2 eV wider than the measured one, and in 44 magnetic insulators of 3d metals it missed by 0.7 eV on average.", "The remaining notes are on the crystal's structure and ground state.", "r²SCAN can choose the wrong magnetic order, or give one to a crystal that really has none."], "caution": "Some of these results are doubtful; see the notes after them.", "structure": {"cell": {"a": 7.771, "c": 5.388}, "sites": [["K", "8h", 0.2052, 0.4074, 0], ["Ru", "2a", 0, 0, 0], ["O", "8h", 0.0742, 0.7676, 0]], "relaxed_in": "r²SCAN", "starting_structure": "a calculated one, made by putting other elements into a structure from the Materials Project or the Crystallography Open Database and relaxing it with the learned potential PET-OMat"}, "values": {"refractive_index_at_long_wavelengths": 1.93, "electronic_permittivity": 3.72, "refractive_index_at_589_nm": 2.05, "refractive_index_at_589_nm_by_polarisation": {"across c": 2.17, "along c": 1.8}, "birefringence_at_long_wavelengths": 0.287, "birefringence_at_589_nm": 0.366, "abbe_number": null, "onset_of_direct_absorption_at_1_per_μm_eV": 2.22, "onset_above_band_gap_eV": 0.01, "onset_of_direct_absorption_at_10_per_μm_eV": 3.19, "direct_absorption_at_589_nm_per_μm": 0, "efficiency_of_an_ideal_solar_cell_0.5_μm_thick_by_direct_absorption_percent": 5.8}, "ground_state": {"method": "r²SCAN", "program": "dft", "energy_above_hull_meV_per_atom": 0, "magnetic_order": "antiferromagnetic"}, "notes_on_the_results": {"notes": ["Every transition is moved up by 1.37 eV, which makes the least direct gap 2.22 eV, as in HSE06. That is also its band gap, to within 0.02 eV.", "The transition across r²SCAN's least direct gap is forbidden or nearly so: its Kane energy 2|p|²/m is under 0.01 eV. The first transition at that point whose mean Kane energy is 1 eV or more lies 2.36 eV higher.", "Some polarisation reaches 1 per μm at 2.22 eV, but from 2.32 to 2.90 eV none does, and only at 3.03 eV do they all. In between, the strongest absorption falls back to 0.00 per μm, at 2.44 eV.", "Up to 9 eV, the mean ε₂, smoothed by 0.1 eV, has 6 peaks, of which the lowest in energy and the most prominent are 0.48 at 3.2 eV, 4.0 at 3.9 eV, 8.4 at 4.5 eV and 7.7 at 5.6 eV.", "The mean index rises by 0.0661 from 656 to 486 nm, for an Abbe number of 15.9, which doesn't count, since the crystal absorbs at or near those wavelengths.", "Sunlight (AM1.5G) offers 10.5 mA/cm² above the band gap of 2.21 eV, of which a film 500 nm thick on a mirror, with no reflection at its front, absorbs 3.3. With only the radiative loss of a perfect absorber with that gap, a film's efficiency would be 5.8%. That is as uncertain as the absorption near the edge.", "The shift exceeds the gap that it corrects, so the strength of the absorption near the edge is uncertain. Where that absorption is strong, the index is uncertain too, even at long wavelengths. In a magnet one shift for all transitions is crude, and those within an ion's own shell, which colour many such crystals, are missing.", "The order of its spins splits polarisations that the given structure makes alike, so the spread of the onsets is unsure, and the birefringence may owe something to that order.", "A weaker band lies below the main absorption, and the onset at 1 per μm may be either's.", "The remaining notes are on the crystal's structure and ground state.", "Without a U, the gap in r²SCAN of a compound with moments on an open d shell can be several times too narrow.", "The ground state leaves out spin–orbit coupling, which is strong on Ru, and can change or remove the moments, and with them the order and any gap."]}, "run_times": {"this_property": ["HSE06 single point with band energies (18 atoms, 32 k-points, bands at 7 k-points, spin-polarised): 91 s on 16 vCPUs (Intel Xeon).", "r²SCAN single point with independent-particle optics (18 atoms, 128 k-points, 32-point k-mesh for the optics, 151 bands, k·p interpolation between the k-points, spin-polarised): 84 s on 16 vCPUs (Intel Xeon).", "r²SCAN single point with independent-particle optics (18 atoms, 128 k-points, 1 k-point for the optics, 35 empty bands, spin-polarised): 1.7 min on 16 vCPUs (Intel Xeon).", "Together these used 74 vCPU-minutes."]}}